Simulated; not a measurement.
{"material": "amorphous Zn₅₀Hf₂₅Mg₂₅ oxide", "nominal_atomic_percent": {"Hf": 11.11, "Mg": 11.11, "O": 55.56, "Zn": 22.22}, "how_its_cells_were_made": "The learned potential PET-MAD-S 1.6 cooled 6 melts of about 99 atoms (starting temperature 3700 to 4200 K) at 82 to 270 K/ps, with its pressure corrected to DFT's, to 45% of their starting temperature, and then to 300 K in a few ps. VASP, in r²SCAN+rVV10 without spin, then relaxed each glass's atoms and volume at 0 K. Springs kept the hot anions from pairing. So fast a quench leaves more disorder than a real glass has, and the composition may really crystallise or unmix.", "cells": 6, "density": {"method": "The volume that VASP's r²SCAN+rVV10 gave after the learned potential's quench.", "known_error": "It was 4% from the measured density (root mean square) in 45 oxide glasses and dense films.", "g_per_cm3": 6.25}, "thermal_conductivity": {"method": "Calculated by the harmonic theory of Allen and Feldman, in r²SCAN+rVV10 without spin, by our plane-wave PAW DFT code. That relaxed each cell's atoms again at its volume, to 0.003 eV/Å, and found its force constants by perturbation theory, at 500 eV and Γ. They were interpolated to 4×4×4 wavevectors, with the long-ranged forces of the Born charges. A mode's diffusivity sums its couplings to the others by the heat flux, and we gave that sum's delta function a Gaussian's standard deviation of 1.1 meV, which is four spacings of the lower half of the modes. The modes have Bose–Einstein statistics, and the structure is frozen at every temperature. Anharmonicity, the long free paths of sound waves, any electrons' heat and a film's interfaces are left out.", "known_error": "It usually reads low, and it failed its check on films. For about 55 bulk oxide glasses at room temperature, it gave a median 0.8 of the measured value, and 0.65 to 1.1 for eight in ten. About a quarter of those were measured as diffusivities, which we multiplied by our own heat capacities. For 19 oxide and nitride films the median was 0.8 too, but that range was 0.5 to 1.6, and it predicted the changes between one laboratory's films no better than assuming none. In–Zn and In–Ga–Zn oxides read 0.45 to 0.75, and no oxide of Hf or Zr could be checked. Other temperatures are nearly unchecked, and the cold values can be much lower still, as Si₃N₄'s was at 100 K.", "numerical_tests": "In tests on three to fourteen oxide cells each, other k-points, a higher cutoff or HSE06 moved the value at 300 K by under 2%. Twice the atoms moved Al₂O₃'s by 2%, and SiO₂'s by −1 ± 8%. VASP's force constants, with our own sum, agreed within 3% in two cells.", "cautions": ["Some of these results are doubtful; see the notes after them."], "at_300_k_w_per_m_k": 0.795, "its_standard_error_over_the_cells": 0.009, "by_cell_at_300_k_w_per_m_k": {"1": 0.811, "2": 0.814, "3": 0.799, "4": 0.76, "5": 0.775, "6": 0.81}, "thermal_diffusivity_at_300_k_mm2_per_s": 0.3, "by_temperature_w_per_m_k": {"100 K": 0.416, "150 K": 0.562, "200 K": 0.668, "250 K": 0.743, "300 K": 0.795, "400 K": 0.858, "500 K": 0.893, "600 K": 0.913}, "notes_on_the_results": {"cautions": ["In cell 2, the Bragg reflections are near or over our limit for a glass, so there may be some crystalline order."]}}, "minimum_thermal_conductivity": {"method": "Cahill and Pohl's formula, for comparison, with the speeds of sound from Voigt's averages of VASP's r²SCAN+rVV10 elastic constants. For those a learned potential proposed how the ions follow a strain.", "known_error": "For about 75 oxides and nitrides, the value at 300 K was a median 1.0 times the measured one, and 0.7 to 1.6 for eight in ten. Such cells' Young's moduli average about a fifth under the measured ones, so the speeds are probably a tenth low.", "longitudinal_and_transverse_speeds_km_per_s": [4.99, 2.53], "at_300_k_w_per_m_k": 0.94, "at_high_temperature_w_per_m_k": 1.1}, "thermodynamics": {"method": "Our harmonic sums over the same r²SCAN+rVV10 modes of our DFT code, at constant volume.", "known_error": "They weren't checked against measurements. They leave out anharmonicity, expansion, the glass transition and the configurational entropy.", "heat_capacity_j_per_g_k": {"100 K": 0.184, "150 K": 0.272, "200 K": 0.339, "250 K": 0.388, "300 K": 0.424, "400 K": 0.467, "500 K": 0.492, "600 K": 0.506}, "vibrational_entropy_at_300_k_j_per_k_and_mole_of_atoms": 21.3, "zero_point_energy_mev_per_atom": 63.2}, "vibrations": {"method": "Our sums over the same harmonic r²SCAN+rVV10 modes and Allen–Feldman diffusivities of our DFT code, with the cells pooled. A participation ratio is 1 where all atoms share a mode's energy equally.", "known_error": "They weren't checked against measurements. In four cells of various glasses, VASP's wavenumbers agreed within about 5 cm⁻¹ (root mean square). So small a cell describes the lowest band poorly, and overstates a localised mode's participation ratio.", "columns": ["per cent of the modes", "their mean diffusivity in mm²/s", "per cent of the conductivity at 300 K", "their mean participation ratio at Γ", "per cent of the infrared intensity at Γ, by the Born charges of every cell"], "by_wavenumber_per_cm": {"0 to 50": [1.7, 0.828, 6.1, 0.19, 0.1], "50 to 100": [9.3, 0.423, 16.6, 0.25, 1.0], "100 to 150": [11.4, 0.345, 16.3, 0.29, 1.6], "150 to 200": [9.2, 0.322, 11.9, 0.36, 2.9], "200 to 250": [7.7, 0.279, 8.4, 0.37, 4.6], "250 to 300": [6.9, 0.242, 6.2, 0.35, 8.2], "300 to 350": [7.4, 0.247, 6.4, 0.33, 12.4], "350 to 400": [7.5, 0.247, 6.1, 0.33, 14.5], "400 to 450": [7.4, 0.251, 5.7, 0.31, 14.7], "450 to 500": [7.0, 0.248, 4.9, 0.29, 13.5], "500 to 550": [6.5, 0.235, 3.9, 0.28, 10.2], "550 to 600": [6.1, 0.222, 3.2, 0.25, 6.7], "600 to 650": [5.1, 0.223, 2.4, 0.22, 4.3], "650 to 700": [3.2, 0.204, 1.2, 0.15, 2.5], "700 to 750": [2.2, 0.135, 0.5, 0.11, 1.5], "750 to 800": [1.3, 0.063, 0.1, 0.08, 1.1], "800 to 850": [0.1, 0.028, 0.0, 0.03, 0.1]}}, "dielectric_response": {"method": "Perturbation theory in r²SCAN+rVV10 by our DFT code, on a shifted 2×2×2 mesh, with the ions' part from the harmonic modes at Γ. One soft mode can dominate that part in a cell, so these are medians over every cell.", "known_error": "These weren't themselves checked against measurements. In 356 oxide cells both constants were a median 2% above those of a method in VASP, whose static constant erred by about 25% against measured oxides. That one was 1.6 to 1.8 times too high for five of nine films with much La or Zr, and only 0.4 to 0.6 of the four highest measured constants, those of Nb₂O₅, SrTa₂O₆, LaLuO₃ and a bismuth borate.", "electronic_dielectric_constant": 3.84, "static_dielectric_constant": 14.1, "mean_born_charges_e": {"Hf": 4.66, "Mg": 2.06, "O": -2.17, "Zn": 2.07}}, "notes_on_the_results": {"remarks": ["1 of the 6 melts showed Bragg peaks at first, and ended amorphous only when cooled again, faster."]}, "run_times": ["r²SCAN+rVV10 relaxation, perturbation theory with a field and Allen–Feldman sums in our DFT code, 6 runs (99 atoms): 577 to 694 s each on 16 vCPUs (AMD EPYC)."]}